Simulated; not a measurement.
{"formula": "Hg4SiS6", "space_group": "Cc", "property": "relaxed structure and formation energy", "method": {"name": "r²SCAN", "program": "dft", "known_error": "On compounds other than oxides and halides in our tests, it missed measured formation enthalpies by 0.06 eV per atom and volumes by 1.6% on average. Its competing phases and elements may have used any of our builds. Put on one zero, their energies agreed within 0.13 meV per atom in nine of ten, but about one magnetic run in fifty ended in another state."}, "notes": ["The values with spin–orbit coupling rest on a further run, with no atom moved. All the others leave it out.", "The hull is built from a list of measured and predicted phases of these elements, in the same method. Most of those were relaxed by a learned potential and then loosely by DFT, which in a few left the potential's cell as it was.", "A label such as Hg1 counts that element's sites, in the structure's order.", "Our list of phases has no other structure of this formula, so none was compared."], "caution": "Some of these results are doubtful; see the notes after them.", "structure": {"cell": {"a": 12.466, "b": 7.19, "c": 12.462, "beta": 109.94}, "sites": [["Hg", "4a", 0, 0.0579, 0], ["Hg", "4a", 0.1292, 0.3056, 0.3461], ["Hg", "4a", 0.313, 0.3789, 0.6941], ["Hg", "4a", 0.3334, 0.0953, 0.0076], ["Si", "4a", 0.0612, 0.2324, 0.755], ["S", "4a", 0.1082, 0.4722, 0.6783], ["S", "4a", 0.1323, 0.2696, 0.9353], ["S", "4a", 0.1323, 0.0069, 0.207], ["S", "4a", 0.3187, 0.2548, 0.5051], ["S", "4a", 0.3812, 0.2592, 0.2043], ["S", "4a", 0.4415, 0.2607, 0.8854]], "relaxed_in": "r²SCAN", "before_relaxation": {"source": "a measured one from the Crystallography Open Database", "space_group": "Cc", "cell": {"a": 12.302, "b": 7.103, "c": 12.279, "beta": 109.72}, "sites": [["Hg", "4a", 0, 0.0585, 0], ["Hg", "4a", 0.1243, 0.3047, 0.3436], ["Hg", "4a", 0.3136, 0.3776, 0.696], ["Hg", "4a", 0.3308, 0.0925, 0.0083], ["Si", "4a", 0.0508, 0.239, 0.7659], ["S", "4a", 0.0938, 0.457, 0.6709], ["S", "4a", 0.1248, 0.273, 0.9449], ["S", "4a", 0.1328, 0.004, 0.2059], ["S", "4a", 0.2968, 0.24, 0.5099], ["S", "4a", 0.3708, 0.224, 0.1999], ["S", "4a", 0.4228, 0.265, 0.8859]]}}, "values": {"formation_energy_eV_per_atom": -0.369, "energy_above_hull_meV_per_atom": 13, "cohesive_energy_eV_per_atom": 2.57, "band_gap_eV": 0.72, "gap_is_direct": false, "least_direct_gap_eV": 0.74, "density_g_per_cm3": 6.47, "volume_Å3_per_atom": 23.86, "magnetic_order": "none", "formation_energy_with_spin_orbit_eV_per_atom": -0.376, "band_gap_with_spin_orbit_eV": 0.7, "least_direct_gap_with_spin_orbit_eV": 0.72, "dimensions_of_bonding": 3, "is_polar": true, "nearest_neighbours_Å": {"Si–S": 2.11, "Hg–S": 2.52}, "neighbours": {"Hg1 and Hg3": "4 S at 2.52 to 2.73 Å [HgS₄, with angles of 92 to 123°]", "Hg2": "5 S (4 at 2.54 to 2.77 and 1 at 3.25 Å)", "Hg4": "4 S at 2.52 to 2.67 Å [HgS₄, with angles of 90 to 119°]", "Si": "4 S (2 at 2.11, 1 at 2.13 and 1 at 2.15 Å) [SiS₄ tetrahedron, angles 105 to 116°]", "S1, S3 and S5": "1 Si at 2.11 to 2.15 Å and 2 Hg at 2.57 to 2.77 Å", "S2": "1 Si at 2.13 Å and 3 Hg (1 at 2.57, 1 at 2.67 and 1 at 3.25 Å)", "S4 and S6": "4 Hg at 2.52 to 2.65 Å"}, "shortest_distances_of_other_pairs_Å": {"Hg–Si": 3.52, "Hg–Hg": 3.9}, "lowest_mixture_of_other_formulas": [{"formula": "HgS", "space_group": "P3_221", "share_of_atoms": 0.727, "formation_energy_eV_per_atom": -0.24, "structure_is_from": "the Materials Project"}, {"formula": "SiS2", "space_group": "Ibam", "share_of_atoms": 0.273, "formation_energy_eV_per_atom": -0.759, "structure_is_from": "the Materials Project"}], "energy_above_that_mixture_meV_per_atom": 13}, "measured": ["Measured at an unlisted temperature: a = 12.302 Å, b = 7.103 Å, c = 12.279 Å and β = 109.72° (Gulay et al., Journal of Alloys and Compounds 347, 115, 2002; COD 1531466). The relaxed volume is 4.0% larger. In the measured cell, the relaxed fractional coordinates put every atom within 0.26 Å of its measured place.", "Measured: density 6.67 g/cm³ (monoclinic).", "Measured: volume 22.96 Å³/atom (diffraction)."], "notes_on_the_results": {"notes": ["DFT reaches this structure both by itself and after a learned potential has taken the relaxation's first steps. No distortion of lower symmetry was looked for, except any that an order of spins or orbitals brings, so the crystal may be unstable against one.", "Through their 4 S, Hg1 and Hg4 each share corners with 9 Hg (Hg–S–Hg 98 to 137°) and 2 Si. Through its 5 S, Hg2 shares an edge with 1 Si, and corners with 10 Hg (Hg–S–Hg 99 to 137°) and 1 Si. Through its 4 S, Hg3 shares corners with 8 Hg (Hg–S–Hg 98 to 115°) and 2 Si. Through its 4 S, Si shares an edge with 1 Hg, and corners with 7 Hg.", "The formation energy is relative to solid Hg, diamond Si and orthorhombic S₈.", "The relaxed crystal is itself among the listed phases, one from the Materials Project, and the Materials Project or the COD lists a sample in its space group.", "No moments survive from a start with parallel spins.", "The band gap is indirect, from a point near k = (0.11, 0, 0.11) to Γ. At their nearest, the two edges' k-points lie 0.10 Å⁻¹ apart. The least direct gap lies at Γ. Here k is in the reciprocal axes of the conventional cell.", "Without spin–orbit coupling, a narrow gap in r²SCAN of a compound of Sb, Te, Hg or Tl can be too wide as well as too narrow."]}, "run_times": {"relaxation_and_ground_state": ["The learned potential PET-MAD, first guess at the structure, which DFT may not use (22 atoms): 13 s on 4 vCPUs (Intel Xeon).", "r²SCAN single point, 5 runs (22 atoms): from 18 s (24 k-points, spin-polarised) to 30 s (120 k-points) on 16 vCPUs (AMD EPYC), summing to 1.9 min.", "r²SCAN single point (22 atoms, 24 k-points): 24 s on 4 vCPUs (AMD EPYC).", "r²SCAN relaxation, 2 runs (22 atoms, 6 steps): 20 s (24 k-points) and 26 s (32 k-points) on 16 vCPUs (AMD EPYC).", "r²SCAN single point with band energies, 3 runs (22 atoms, 64 k-points): from 28 s (bands at 30 k-points) to 56 s (bands at 97 k-points) on 16 vCPUs (AMD EPYC), summing to 1.9 min.", "r²SCAN+SOC single point with band energies (22 atoms, 24 k-points, bands at 12 k-points): 40 s on 16 vCPUs (AMD EPYC).", "Together these used 87 vCPU-minutes."]}}